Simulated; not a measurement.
{"formula": "MgSn3", "space_group": "I4/mmm", "property": "Mössbauer parameters", "of": {"nucleus": "119Sn"}, "method": {"name": "r²SCAN", "program": "dft", "known_error": "In our tests its isomer shifts missed 27 measured ones by 0.12 mm/s on average, and its splittings were typically a quarter off, and too large for tin(II)."}, "notes": ["The parameters are for atoms at rest. Velocities are for the γ ray of 23.87 keV. The splitting has the sign of eQVzz, for the excited level's tabulated quadrupole moment Q of −132 mb (Stone, IAEA, INDC(NDS)-0833, 2021). A site's number counts its element's sites in the structure's order.", "The isomer shift is against CaSnO₃ or SnO₂, from the density at the nucleus by a straight line that is fitted to the measured shifts of 27 sites. How well it ranks similar crystals hasn't been tested.", "Spin–orbit coupling is left out, which can move the gradients at and beside Sn. In our tests it moved some heavy elements' by next to nothing, and Bi's in Bi₂Se₃ by over half.", "The remaining notes are on the crystal's structure and ground state.", "r²SCAN puts grey tin, the reference for Sn, about 0.1 eV per atom too far below white tin, the metal (against the real difference in Mehl et al., arXiv:2010.07168). So a metal's formation energy can be about 0.1 eV too high for each Sn atom, as our fit to measured intermetallics also finds, with a wide scatter. That changes its energy above the hull only where elemental Sn is a competing phase."], "caution": "The crystal's structure or ground state is in some doubt; see the notes after the results.", "values": {"sites": {"Sn1": {"isomer_shift_mm_per_s": 2.81, "quadrupole_splitting_mm_per_s": -0.94, "Vzz_1e21_V_per_m2": 11.3, "asymmetry": 0, "Vzz_axis": "along c"}, "Sn2": {"isomer_shift_mm_per_s": 2.75, "quadrupole_splitting_mm_per_s": 0.05, "Vzz_1e21_V_per_m2": -0.65, "asymmetry": 0, "Vzz_axis": "along c"}}, "mean_isomer_shift_mm_per_s": 2.77}, "structure": {"cell": {"a": 4.555, "c": 9.842}, "sites": [["Mg", "2a", 0, 0, 0], ["Sn", "2b", 0, 0, 0.5], ["Sn", "4d", 0, 0.5, 0.25]], "relaxed_in": "r²SCAN", "starting_structure": "a calculated one from the Materials Project"}, "ground_state": {"method": "r²SCAN", "program": "dft", "energy_above_hull_meV_per_atom": 195, "magnetic_order": "none"}, "notes_on_the_results": {"notes": ["By Löwdin's projections, Sn1's valence shell holds 1.77 s and 2.68 p electrons, of which the p orbital along the axis of Vzz holds 0.71 electrons, and the two across it 0.98 each on average; Sn2's valence shell holds 1.69 s and 2.63 p electrons, of which the p orbital along the axis of Vzz holds 0.94 electrons, and the two across it 0.85 each on average. These counts move charge from anions to cations, so they compare only between sites with like neighbours, and to about 0.03 electron. In our tests such counts followed large changes of a gradient, but not always those of about 10%. In a few test crystals an s electron was worth about +3.6 mm/s of shift, and a p electron −0.4.", "The remaining notes are on the crystal's structure and ground state.", "Another structure of this formula, one from the Materials Project in space group Pm-3m, lies 8 meV per atom below the crystal."]}, "run_times": {"this_property": ["r²SCAN single point with electric field gradients (4 atoms, 10,976 k-points): 10 s on 16 vCPUs (AMD EPYC).", "r²SCAN single point with electric field gradients (4 atoms, 3,888 k-points): 22 s on 4 vCPUs (Intel Xeon).", "r²SCAN single point (4 atoms, 2,025 k-points): 19 s on 4 vCPUs (Intel Xeon).", "Together these used 5.4 vCPU-minutes."]}}